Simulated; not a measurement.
{"formula": "La2RhCuAu", "space_group": "P2_1/m", "property": "relaxed structure and formation energy", "method": {"name": "r²SCAN", "program": "dft", "known_error": "On alloys and other crystals with few anions or none in our tests, it missed measured formation enthalpies by 0.05 eV per atom and volumes by 1.5% on average. Its competing phases and elements may have used any of our builds. Put on one zero, their energies agreed within 0.13 meV per atom in nine of ten, but about one magnetic run in fifty ended in another state."}, "notes": ["A learned potential took the relaxation's first steps, and DFT finished it. No distortion of lower symmetry was looked for, except any that an order of spins or orbitals brings, so the crystal may be unstable against one.", "The values with spin–orbit coupling rest on a further run, with no atom moved. All the others leave it out.", "The hull is built from a list of measured and predicted phases of these elements, in the same method. Most of those were relaxed by a learned potential and then loosely by DFT, which in a few left the potential's cell as it was.", "In our tests the cohesive energies of 22 transition metals missed by 0.4 eV per atom on average, and a compound carries its elements' errors in proportion.", "The states at the Fermi level are averaged over about 0.1 eV.", "A label such as La1 counts that element's sites, in the structure's order.", "The formation energy is relative to double hcp La, fcc Rh, fcc Cu and fcc Au.", "Our list of phases has no other structure of this formula, so none was compared."], "structure": {"cell": {"a": 7.254, "b": 4.336, "c": 7.702, "beta": 106.78}, "sites": [["La", "2e", 0.1429, 0.25, 0.3534], ["La", "2e", 0.2813, 0.25, 0.9416], ["Rh", "2e", 0.8679, 0.25, 0.9014], ["Cu", "2e", 0.5477, 0.25, 0.6499], ["Au", "2e", 0.6679, 0.25, 0.3447]], "relaxed_in": "r²SCAN", "before_relaxation": {"source": "a calculated one from the Alexandria database", "space_group": "P2_1/m", "cell": {"a": 7.361, "b": 4.364, "c": 7.701, "beta": 107.26}, "sites": [["La", "2e", 0.1411, 0.25, 0.3554], ["La", "2e", 0.2834, 0.25, 0.9451], ["Rh", "2e", 0.8716, 0.25, 0.9025], ["Cu", "2e", 0.5488, 0.25, 0.6507], ["Au", "2e", 0.671, 0.25, 0.3415]]}}, "values": {"formation_energy_eV_per_atom": -0.622, "energy_above_hull_meV_per_atom": 75, "cohesive_energy_eV_per_atom": 4.75, "band_gap_eV": 0.0, "states_at_fermi_level_per_eV_per_atom": 0.68, "unenhanced_sommerfeld_coefficient_mJ_per_K2_per_mol_of_atoms": 1.61, "density_g_per_cm3": 9.18, "volume_Å3_per_atom": 23.2, "magnetic_order": "none", "formation_energy_with_spin_orbit_eV_per_atom": -0.629, "band_gap_with_spin_orbit_eV": 0.0, "states_at_fermi_level_with_spin_orbit_per_eV_per_atom": 0.69, "dimensions_of_bonding": 3, "is_polar": false, "nearest_neighbours_Å": {"Rh–Cu": 2.56, "Cu–Au": 2.68, "La–Rh": 2.84}, "neighbours": {"La1": "3 Rh (2 at 2.91 and 1 at 3.48 Å), 3 Cu (2 at 3.13 and 1 at 3.16 Å), 4 Au (2 at 3.19, 1 at 3.43 and 1 at 3.83 Å) and 3 La (1 at 3.59 and 2 at 3.91 Å)", "La2": "3 Rh (2 at 2.84 and 1 at 2.92 Å), 3 Au (2 at 3.19 and 1 at 3.53 Å), 3 Cu (1 at 3.36 and 2 at 3.73 Å) and 5 La (1 at 3.59, 2 at 3.73 and 2 at 3.91 Å)", "Rh": "1 Cu at 2.56 Å, 6 La (5 at 2.84 to 2.92 and 1 at 3.48 Å) and 2 Rh at 3.00 Å", "Cu": "1 Rh at 2.56 Å, 3 Au (2 at 2.68 and 1 at 2.73 Å), 2 Cu at 3.10 Å and 4 La (2 at 3.13, 1 at 3.16 and 1 at 3.36 Å)", "Au": "3 Cu (2 at 2.68 and 1 at 2.73 Å) and 6 La (4 at 3.19, 1 at 3.43 and 1 at 3.53 Å)"}, "lowest_mixture_of_other_formulas": [{"formula": "LaAu", "space_group": "Cmcm", "share_of_atoms": 0.4, "formation_energy_eV_per_atom": -0.9, "structure_is_from": "the Materials Project"}, {"formula": "LaRh", "space_group": "P6_3/mmc", "share_of_atoms": 0.3, "formation_energy_eV_per_atom": -0.812, "structure_is_from": "Alexandria"}, {"formula": "LaRhCu4", "space_group": "Cmmm", "share_of_atoms": 0.3, "formation_energy_eV_per_atom": -0.31, "structure_is_by_analogy": true}], "energy_above_that_mixture_meV_per_atom": 75}, "notes_on_the_results": {"notes": ["No lower state came from starting with parallel or opposed spins."]}, "run_times": {"relaxation_and_ground_state": ["The learned potential PET-MAD, first guess at the structure, which DFT may not use (10 atoms): 13 s on 4 vCPUs (AMD EPYC).", "r²SCAN single point, 3 runs (10 atoms): from 16 s (36 k-points, spin-polarised) to 17 s (144 k-points, light settings) on 4 vCPUs (AMD EPYC), summing to 49 s.", "r²SCAN single point, 9 runs: from 10 s (10 atoms, 144 k-points, spin-polarised, light settings) to 26 s (20 atoms, 80 k-points, spin-polarised, light settings) on 16 vCPUs (AMD EPYC), summing to 2.1 min.", "r²SCAN relaxation (10 atoms, 180 k-points, 6 steps): 21 s on 16 vCPUs (AMD EPYC).", "r²SCAN single point with band energies (10 atoms, 200 k-points, bands at 281 k-points): 23 s on 16 vCPUs (AMD EPYC).", "r²SCAN single point with density of states (10 atoms, 80 k-points, 640-point k-mesh for the density of states): 15 s on 16 vCPUs (AMD EPYC).", "r²SCAN+SOC single point with density of states (10 atoms, 80 k-points, 640-point k-mesh for the density of states): 59 s on 16 vCPUs (AMD EPYC).", "Together these used 69 vCPU-minutes."]}}